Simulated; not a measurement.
{"formula": "Ti2Nb4Al3C3", "space_group": "C2/c", "property": "orbital make-up of the electronic states", "method": {"name": "r²SCAN, with Löwdin's projections of the states", "program": "our DFT code", "known_error": "In our tests on 61 crystals, our DFT code and VASP agreed within 0.05 eV on a centre and 1 point on a share nine times in ten, but another choice of orbitals often changes a share by 10 to 60% of itself, and typically moves a centre by 0.1 eV, or by 0.3 for an early metal's d and 0.7 for a metal's p."}, "notes": ["Our DFT code projects the states on free atoms' orbitals, made orthogonal by Löwdin's method, and our own script averages over energy, so counts and shares are approximate.", "A shell's centre is the mean energy of the middle 80% of its filled states, over all its element's atoms, and its marks are the means around their 10% and 90% points. Its count includes its share of the bonds, so a formally empty shell has one too.", "Energies are from the Fermi level, and states are counted down to −17 eV. A shell may have gaps between its marks, so its centre is a mean and needn't be a level. Weight in a distant band can pull a mark far out, and the centre too.", "Densities of states are of both spins, and are converged to about 5%, except beside narrow peaks and in dips. Those at the Fermi level are averaged over about 0.1 eV, so beside a steep edge they take in its tail.", "The rest of the states lies in shells that aren't named, such as most elements' outer s, or in no orbital, as between the atoms. Most metals' empty p shells aren't projected on, so their neighbours' counts and shares take in part of that weight."], "values": {"filled_shells": {"Ti 3d": {"electrons_per_atom": 2.8, "centre_eV": -2.38, "lower_mark_eV": -6.3, "upper_mark_eV": -0.5}, "Nb 4d": {"electrons_per_atom": 4.1, "centre_eV": -3.05, "lower_mark_eV": null, "upper_mark_eV": -0.7}, "Al 3p": {"electrons_per_atom": 2.2, "centre_eV": -2.82, "lower_mark_eV": -6.5, "upper_mark_eV": -1.1}, "C 2p": {"electrons_per_atom": 3.2, "centre_eV": -4.26, "lower_mark_eV": -5.7, "upper_mark_eV": -2.7}}, "states_at_the_fermi_level_per_eV_per_atom": 0.34, "mean_states_per_eV_per_atom_in_ranges_from_the_fermi_level": {"−1.5 to 0 eV": 0.48, "−0.3 to 0 eV": 0.34, "0 to 0.3 eV": 0.32, "0 to 1.5 eV": 0.48}, "shares_at_the_fermi_level_percent": {"Nb 4d": 53, "Ti 3d": 28, "Al 3p": 10, "C 2p": 5, "the rest": 4}, "states_at_the_fermi_level_per_eV_per_atom_of_its_element": {"Ti 3d": 0.57, "Nb 4d": 0.54, "Al 3p": 0.13, "C 2p": 0.063}}, "structure": {"cell": {"a": 9.242, "b": 5.337, "c": 14.235, "beta": 102.5}, "sites": [["Ti", "8f", 0.0544, 0.0829, 0.9138], ["Nb", "8f", 0.1128, 0.4159, 0.0887], ["Nb", "8f", 0.2209, 0.4171, 0.4112], ["Al", "4e", 0, 0.5925, 0.25], ["Al", "8f", 0.1622, 0.0788, 0.2502], ["C", "4c", 0.25, 0.25, 0], ["C", "8f", 0.0824, 0.2471, 0.5]], "relaxed_in": "r²SCAN", "starting_structure": "a calculated one from the Open Quantum Materials Database"}, "ground_state": {"method": "r²SCAN", "program": "our DFT code", "energy_above_hull_meV_per_atom": 6, "magnetic_order": "none"}, "notes_on_the_results": {"notes": ["Part of Nb 4d lies far down, among the s bands, which pull its lower mark down to −7.4 eV, so that isn't given as a value.", "Within 1.5 eV of the Fermi level the density of states, per eV and atom and averaged over about 0.1 eV, is highest (0.95) at −1.40 eV. It stays above half of that from −2.58 to −1.12 eV, which reaches beyond those 1.5 eV. Within 1.5 eV of the Fermi level it is lowest (0.30) at −0.35 eV."]}, "run_times": {"this_property": ["Our DFT code, r²SCAN single point with density of states (24 atoms, 8×8×8 k-mesh, 15×15×15 k-mesh for the density of states): 3.7 min on 16 vCPUs (AMD EPYC)."]}}